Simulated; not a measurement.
{"formula": "FeSe2O5", "space_group": "Pbcn", "property": "Bader charges", "method": {"name": "r²SCAN+U (U = 2.5 eV on Fe), with Bader's analysis of the density", "program": "our DFT code", "known_error": "In our tests on over 100 crystals, our DFT code's and VASP's mean charges of an element differed by 0.01 e in the median, and by about 0.3 e at most, in perchlorates, where our DFT code's match a calculation with all the electrons."}, "notes": ["Sites are numbered by element in the order of the structure's list, and are given only where an element's atoms differ by 0.05 e or more.", "A Bader charge is not an oxidation state: in a salt it's usually smaller, and in an alloy it also counts how the atoms share the space.", "Our own script averages the atoms' charges, and gives any maximum of the density on a bond between two like atoms of a non-metal or metalloid to those atoms.", "The remaining notes are on the crystal's structure and ground state.", "In our tests on oxides, the gap in r²SCAN with a U missed measured ones by 0.5 eV on average, and was about as often too wide as too narrow.", "r²SCAN+U can choose the wrong magnetic order, or give one to a crystal that really has none."], "structure": {"cell": {"a": 6.804, "b": 10.526, "c": 6.21}, "sites": [["Fe", "4c", 0, 0.0584, 0.25], ["Se", "8d", 0.1321, 0.3452, 0.0354], ["O", "4c", 0, 0.4301, 0.25], ["O", "8d", 0.1558, 0.0709, 0.5523], ["O", "8d", 0.1919, 0.2099, 0.1589]], "relaxed_in": "r²SCAN+U (U = 2.5 eV on Fe)", "starting_structure": "a calculated one from the Alexandria database"}, "values": {"mean_charges_e": {"Fe": 1.56, "Se": 2.09, "O": -1.15}, "charges_of_unlike_sites_e": {"O1": -1.07, "O2": -1.19, "O3": -1.15}, "mean_basin_volumes_Å3": {"Fe": 9.9, "Se": 14.4, "O": 14.5}}, "ground_state": {"method": "r²SCAN+U", "program": "our DFT code", "energy_above_hull_meV_per_atom": 32, "magnetic_order": "antiferromagnetic"}, "run_times": {"this_property": ["Our DFT code, r²SCAN+U single point with Bader charges (32 atoms, 90 k-points, spin-polarised): 90 s on 16 vCPUs (AMD EPYC)."]}}